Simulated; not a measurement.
{"formula": "Sr2MgAg6", "space_group": "P-3m1", "property": "electric field gradients and quadrupole couplings", "method": {"name": "r²SCAN", "program": "dft", "known_error": "In our tests on 74 crystals, 83 quadrupole couplings of various elements lay typically 10% from the measured ones, and within 25% four times in five, though small ones can be far off."}, "notes": ["The gradients are for atoms at rest. Vzz is the tensor's principal value of largest size. A coupling is the size of eQVzz/h, for the isotope's tabulated quadrupole moment Q (Stone, IAEA, INDC(NDS)-0833, 2021)."], "caution": "Some of these results are doubtful; see the notes after them.", "structure": {"cell": {"a": 6.232, "c": 6.202}, "sites": [["Sr", "2d", "1/3", "2/3", 0.1569], ["Mg", "1a", 0, 0, 0], ["Ag", "6i", 0.1787, 0.8213, 0.6664]], "relaxed_in": "r²SCAN", "starting_structure": "a calculated one from the Alexandria database"}, "values": {"sites": {"Sr": {"Vzz_1e21_V_per_m2": 0.29, "asymmetry": 0.0, "isotope": "87Sr", "quadrupole_coupling_size_MHz": 2.15, "highest_NQR_line_MHz": 0.358}, "Mg": {"Vzz_1e21_V_per_m2": -0.21, "asymmetry": 0.0, "Vzz_axis": "along c", "isotope": "25Mg", "quadrupole_coupling_size_MHz": 0.99, "highest_NQR_line_MHz": 0.297}, "Ag": {"Vzz_1e21_V_per_m2": -4.46, "asymmetry": 0.33}}}, "ground_state": {"method": "r²SCAN", "program": "dft", "energy_above_hull_meV_per_atom": 78, "magnetic_order": "none"}, "notes_on_the_results": {"notes": ["At Mg, a coarser mesh of k-points changes the gradient by 8%.", "At Sr and Ag, a coarser mesh of k-points may change the gradient by up to a quarter, or by 0.04 × 10²¹ V/m² where it is small."]}, "run_times": {"this_property": ["r²SCAN single point with electric field gradients, 2 runs (9 atoms): 12 s (10×10×10 k-mesh) and 19 s (13×13×13 k-mesh) on 16 vCPUs (AMD EPYC)."]}}